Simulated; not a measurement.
{"formula": "KSn2Br6", "space_group": "C2/m", "property": "relaxed structure and formation energy", "method": {"name": "r²SCAN+rVV10", "program": "dft", "known_error": "On layered crystals in our tests, it missed measured formation enthalpies by 0.08 eV per atom and volumes by 1.9% on average. Its competing phases and elements may have used any of our builds. Put on one zero, their energies agreed within 0.13 meV per atom in nine of ten, but about one magnetic run in fifty ended in another state."}, "notes": ["The values with spin–orbit coupling rest on a further run, with no atom moved. All the others leave it out.", "The hull is built from a list of measured and predicted phases of these elements, in the same method. Most of those were relaxed by a learned potential and then loosely by DFT, which in a few left the potential's cell as it was.", "The states at the Fermi level are averaged over about 0.1 eV.", "A label such as Br1 counts that element's sites, in the structure's order.", "The formation energy is relative to bcc K, grey Sn and solid Br₂.", "Our list of phases has no other structure of this formula, so none was compared."], "caution": "Some of these results are doubtful; see the notes after them.", "values": {"formation_energy_eV_per_atom": -1.011, "energy_above_hull_meV_per_atom": 87, "cohesive_energy_eV_per_atom": 2.87, "band_gap_eV": 0.0, "states_at_fermi_level_per_eV_per_atom": 0.13, "unenhanced_sommerfeld_coefficient_mJ_per_K2_per_mol_of_atoms": 0.31, "density_g_per_cm3": 3.91, "volume_Å3_per_atom": 35.64, "magnetic_order": "none", "formation_energy_with_spin_orbit_eV_per_atom": -1.005, "band_gap_with_spin_orbit_eV": 0.0, "states_at_fermi_level_with_spin_orbit_per_eV_per_atom": 0.13, "dimensions_of_bonding": 2, "is_polar": false, "nearest_neighbours_Å": {"Sn–Br": 2.62, "K–Br": 3.25}, "neighbours": {"K": "8 Br (2 at 3.25, 4 at 3.36 and 2 at 3.81 Å) [KBr₈ cube]", "Sn": "5 Br (4 at 2.62 to 2.78 and 1 at 3.25 Å) [1 more Br at 3.88 Å]", "Br1": "2 Sn at 2.62 and 3.25 Å and 1 K at 3.25 Å", "Br2": "2 Sn at 2.78 Å (158° apart) and 1 K at 3.81 Å", "Br3": "1 Sn at 2.63 Å and 2 K at 3.36 Å"}, "lowest_mixture_of_other_formulas": [{"formula": "SnBr2", "space_group": "Pnma", "share_of_atoms": 0.5, "formation_energy_eV_per_atom": -0.832, "structure_is_from": "the Materials Project"}, {"formula": "K2SnBr6", "space_group": "P2_1/c", "share_of_atoms": 0.5, "formation_energy_eV_per_atom": -1.362, "structure_is_from": "the Materials Project"}], "energy_above_that_mixture_meV_per_atom": 87}, "structure": {"cell": {"a": 13.352, "b": 5.453, "c": 10.257, "beta": 120.79}, "sites": [["K", "2a", 0, 0, 0], ["Sn", "4i", 0.1949, 0, 0.6696], ["Br", "4i", 0.0065, 0, 0.6878], ["Br", "4i", 0.2917, 0, 0.3712], ["Br", "4i", 0.3413, 0, 0.9644]], "relaxed_in": "r²SCAN+rVV10", "before_relaxation": {"source": "a calculated one from the Alexandria database", "space_group": "C2/m", "cell": {"a": 13.899, "b": 5.518, "c": 10.741, "beta": 117.88}, "sites": [["K", "2a", 0, 0, 0], ["Sn", "4i", 0.1826, 0, 0.6425], ["Br", "4i", 0.0114, 0, 0.6906], ["Br", "4i", 0.305, 0, 0.4011], ["Br", "4i", 0.3357, 0, 0.9122]]}}, "notes_on_the_results": {"notes": ["DFT reaches this structure both by itself and after a learned potential has taken the relaxation's first steps. No distortion of lower symmetry was looked for, except any that an order of spins or orbitals brings, so the crystal may be unstable against one.", "The crystal's relaxation moved far from the starting structure.", "Through its 5 Br, Sn shares an edge with 1 Sn, and corners with 2 Sn (Sn–Br–Sn 158°). That count leaves out K.", "The strongest bonds, judged by their lengths, form layers, and the shortest contact between those is Sn–Br at 3.25 Å.", "No moments survive from a start with parallel spins.", "In our runs, under 1% of the halogen-rich crystals that began from a measured structure were metals without moments. So the real crystal may distort, split its valences or take moments, and have a gap, though HSE06 seldom opened one in such a metal's own structure."]}, "run_times": {"relaxation_and_ground_state": ["The learned potential PET-MAD, first guess at the structure, which DFT may not use (9 atoms): 13 s on 4 vCPUs (AMD EPYC).", "r²SCAN+rVV10 single point, 3 runs (9 atoms): from 12 s (72 k-points, light settings) to 14 s (30 k-points, spin-polarised) on 4 vCPUs (Intel Xeon), summing to 40 s.", "r²SCAN+rVV10 single point (9 atoms, 72 k-points, spin-polarised, light settings): 6 s on 16 vCPUs (Intel Xeon).", "r²SCAN+rVV10 relaxation, 9 runs (9 atoms): from 16 s (48 k-points, spin-polarised, 8 steps) to 60 s (120 k-points, spin-polarised, 9 steps) on 16 vCPUs (Intel Xeon), summing to 4.7 min.", "r²SCAN+rVV10 single point with band energies (9 atoms, 160 k-points, bands at 222 k-points): 17 s on 16 vCPUs (Intel Xeon).", "r²SCAN+rVV10 single point with density of states (9 atoms, 81 k-points, 648-point k-mesh for the density of states): 12 s on 16 vCPUs (Intel Xeon).", "r²SCAN+rVV10+SOC single point with density of states (9 atoms, 81 k-points, 648-point k-mesh for the density of states): 51 s on 16 vCPUs (Intel Xeon).", "Together these used 1.7 vCPU-hours."]}}